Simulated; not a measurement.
{"formula": "Cs2WBr4Cl2", "space_group": "C2/m", "property": "relaxed structure and formation energy", "method": {"name": "r²SCAN+U+rVV10 (U = 3 eV on W)", "program": "dft", "known_error": "On oxides and halides with a U in our tests, it missed measured formation enthalpies by 0.03 eV per atom and volumes by 2% on average. Its competing phases and elements may have used any of our builds. Put on one zero, their energies agreed within 0.13 meV per atom in nine of ten, but about one magnetic run in fifty ended in another state."}, "notes": ["The values with spin–orbit coupling rest on a further run, with no atom moved and the spins started along c. All the others leave it out.", "The hull is built from a list of measured and predicted phases of these elements, in the same method. Most of those were relaxed by a learned potential and then loosely by DFT, which in a few left the potential's cell as it was.", "The energies of the metals with a U, and of O₂, F₂ and Cl₂, each have a shift that is fitted to measured formation enthalpies.", "The formation energy is relative to bcc Cs, W's fitted energy, solid Br₂ and Cl₂'s fitted energy.", "Our list of phases has no other structure of this formula, so none was compared.", "Its gap is called direct or indirect in the zone of the magnetic cell, which is twice as large as the crystal's primitive cell and folds its bands.", "The formation energy isn't corrected for spin–orbit coupling.", "The magnetic orders were compared without spin–orbit coupling, which is strong on W, and can change which is lowest.", "r²SCAN+U+rVV10 can choose the wrong magnetic order, or give one to a crystal that really has none."], "caution": "Some of these results are doubtful; see the notes after them.", "structure": {"cell": {"a": 12.683, "b": 7.463, "c": 6.139, "beta": 89.48}, "sites": [["Cs", "4i", 0.3344, 0, 0.2589], ["W", "2a", 0, 0, 0], ["Br", "8j", 0.0853, 0.2446, 0.2342], ["Cl", "4i", 0.1525, 0, 0.7716]], "relaxed_in": "r²SCAN+U+rVV10 (U = 3 eV on W)", "before_relaxation": {"source": "a calculated one from the Alexandria database", "space_group": "C2/m", "cell": {"a": 13.175, "b": 7.594, "c": 6.6, "beta": 95.23}, "sites": [["Cs", "4i", 0.3402, 0, 0.2347], ["W", "2a", 0, 0, 0], ["Br", "8j", 0.0871, 0.2395, 0.2304], ["Cl", "4i", 0.1424, 0, 0.8022]]}}, "values": {"formation_energy_eV_per_atom": -1.454, "energy_above_hull_meV_per_atom": 25, "band_gap_eV": 1.4, "gap_is_direct": false, "least_direct_gap_eV": 1.49, "density_g_per_cm3": 4.8, "volume_Å3_per_atom": 32.28, "magnetic_order": "antiferromagnetic", "kind_of_order_is_decided_in_this_method": true, "net_moment_μB_per_formula_unit": 0.0, "band_gap_with_spin_orbit_eV": 1.42, "dimensions_of_bonding": 3, "is_polar": false, "nearest_neighbours_Å": {"W–Cl": 2.38, "W–Br": 2.57, "Cs–Br": 3.65}, "neighbours": {"Cs": "8 Br (2 at 3.65, 4 at 3.71 and 2 at 3.80 Å) and 4 Cl (2 at 3.74, 1 at 3.79 and 1 at 3.89 Å) [CsBr₈Cl₄ anticuboctahedron]", "W": "2 Cl at 2.38 Å and 4 Br at 2.57 Å [WCl₂Br₄ octahedron]", "Br": "1 W at 2.57 Å and 4 Cs (1 at 3.65, 2 at 3.71 and 1 at 3.80 Å)", "Cl": "1 W at 2.38 Å and 4 Cs (2 at 3.74, 1 at 3.79 and 1 at 3.89 Å)"}, "lowest_mixture_of_other_formulas": [{"formula": "Cs2WBr6", "space_group": "Fm-3m", "share_of_atoms": 0.667, "formation_energy_eV_per_atom": -1.351, "structure_is_from": "the Materials Project"}, {"formula": "Cs2WCl6", "space_group": "Fm-3m", "share_of_atoms": 0.333, "formation_energy_eV_per_atom": -1.737, "structure_is_from": "the Materials Project"}], "energy_above_that_mixture_meV_per_atom": 25}, "notes_on_the_results": {"notes": ["DFT reaches this structure both by itself and after a learned potential has taken the relaxation's first steps. No distortion of lower symmetry was looked for, except any that an order of spins or orbitals brings, so the crystal may be unstable against one.", "Occupations of the d shells' natural orbitals, out of 1 for each spin, with U = 3 eV on W: W, majority 0.99 × 2, 0.42, 0.41, 0.26 and minority 0.37 × 2, 0.18, 0.15, 0.14.", "The electrons with a U may settle in several states, and this is the lowest that a search found in this cell.", "The gap in r²SCAN+U+rVV10 may be too narrow, but a U on Mo or W can also open a gap in a crystal that is really a metal."]}, "run_times": {"relaxation_and_ground_state": ["The learned potential PET-MAD, first guess at the structure, which DFT may not use (9 atoms): 15 s on 4 vCPUs (Intel Xeon).", "r²SCAN+U+rVV10 single point, 12 runs: from 5 s (9 atoms, 24 k-points, spin-polarised, light settings) to 22 s (9 atoms, 30 k-points, spin-polarised) on 4 vCPUs (AMD EPYC), summing to 2.1 min.", "r²SCAN+U+rVV10 single point, 13 runs (spin-polarised): from 6 s (9 atoms, 72 k-points, light settings) to 42 s (18 atoms, 108 k-points) on 16 vCPUs, summing to 3.3 min.", "r²SCAN+U+rVV10 search for the lowest filling of the orbitals, 3 runs (spin-polarised, light settings): from 26 s (18 atoms, 4 k-points) to 90 s (9 atoms, 9 k-points) on 4 vCPUs (AMD EPYC), summing to 3.4 min.", "r²SCAN+U+rVV10 relaxation, 3 runs (9 atoms, spin-polarised): from 12 s (24 k-points, 2 steps) to 20 s (30 k-points, 6 steps) on 16 vCPUs (Intel Xeon), summing to 45 s.", "r²SCAN+U+rVV10 single point with band energies, 3 runs (18 atoms, spin-polarised): from 12 s (12 k-points, bands at 13 k-points) to 84 s (108 k-points, bands at 71 k-points) on 16 vCPUs, summing to 2.7 min.", "r²SCAN+U+rVV10+SOC single point with band energies (18 atoms, 12 k-points, bands at 13 k-points): 52 s on 16 vCPUs (Intel Xeon).", "Together these used 2.4 vCPU-hours."]}}